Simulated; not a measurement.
{"formula": "Fe2GaAl", "space_group": "I4/mmm", "property": "plasma frequency and Fermi velocity", "method": {"name": "r²SCAN", "program": "The DFT code and BoltzTraP2 26.3.1", "known_error": "In our tests on 28 metals, its plasma frequencies missed the measured ones by 13% in the median and were mostly too high, most of all in the magnets Fe and FeSn, at 1.7 and 2.6 times the measured."}, "notes": ["BoltzTraP2 interpolated the bands from 189 irreducible k-points. The sums over the Fermi surface are at 300 K, without spin–orbit coupling. The plasma frequency is Drude's, unscreened. All electrons are taken to have one mean free path λ, which isn't calculated. Correlations that make electrons heavier are left out.", "These are the figures of the magnetic order that is given, and can change much with that order.", "The remaining notes are on the crystal's structure and ground state.", "r²SCAN puts the magnetic metals Cr, Fe and Co too low in energy beside many of their compounds, so one that has been made can seem unstable, most of all where that element is among its competing phases.", "r²SCAN can give a metal moments that are too large, or that the real one lacks, and can choose the wrong order."], "values": {"plasma_frequency_eV": 4.51, "rms_fermi_velocity_1e5_m_per_s": 5.16, "resistivity_times_mean_free_path_1e-16_ohm_m2": 12.8, "lowest_plasma_frequency_eV": 3.6, "highest_plasma_frequency_eV": 4.91, "resistivity_times_mean_free_path_along_best_axis_1e-16_ohm_m2": 10.7, "resistivity_times_mean_free_path_along_worst_axis_1e-16_ohm_m2": 20.9}, "structure": {"cell": {"a": 4.397, "c": 5.322}, "sites": [["Fe", "4d", 0, 0.5, 0.25], ["Ga", "2a", 0, 0, 0], ["Al", "2b", 0, 0, 0.5]], "relaxed_in": "r²SCAN", "starting_structure": "a calculated one from the Alexandria database"}, "ground_state": {"method": "r²SCAN", "program": "dft", "energy_above_hull_meV_per_atom": 80, "magnetic_order": "antiferromagnetic"}, "notes_on_the_results": {"notes": ["The plasma frequency is 4.91 eV in the ab plane and 3.60 along c, with a root mean square of 4.51. On their own k-mesh, these sums have 0.38 states per eV and atom at the Fermi level.", "The resistivity times λ is 10.7 × 10⁻¹⁶ Ω m² in the ab plane and 20.9 along c, with a harmonic mean of 12.8.", "The remaining notes are on the crystal's structure and ground state.", "The crystal's relaxation began in space group Fm-3m with 4 atoms in the primitive cell, and didn't keep that symmetry.", "Another structure of this formula, one built by analogy with a form of Co₂GaAl, in space group P4/mmm, lies 6 meV per atom below the crystal."]}, "run_times": {"this_property": ["r²SCAN single point with band energies, 3 runs (8 atoms, 864 k-points, spin-polarised): from 8 s (bands at 84 k-points) to 16 s (bands at 320 k-points) on 16 vCPUs (AMD EPYC), summing to 35 s.", "BoltzTraP2, band interpolation and Boltzmann transport, 2 runs (8 atoms, 12 bands): 10 s (84 irreducible k-points) and 11 s (189 irreducible k-points) on 4 vCPUs (AMD EPYC).", "Together these used 11 vCPU-minutes."]}}